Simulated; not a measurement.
{"reaction": "ZnH(SMe) → Zn + MeSH", "what": "Reductive elimination of H–SMe from hydrido(methanethiolato)zinc, in the gas", "ligands": {"SMe": "methanethiolato"}, "about": "Each species is calculated as one uncharged molecule in vacuum, in its lowest form found, whatever its form in a real solid, liquid or vapour. Molecules are chosen to fill series, and some have never been made.", "series": ["Reductive elimination of H–SMe from MH(SMe), in the gas", "Reductive elimination of H–X from ZnHX, in the gas"], "method": {"program": "The DFT code, in Gaussian basis sets, with all electrons and scalar relativity (X2C).", "structures": "Shapes, conformers and spins were searched with the learned potential OrbMol-v2. The lowest few of each spin were then relaxed in PBE0-D3(BJ), which also gave the harmonic vibrations. That used x2c-TZVPPall on C and H, and the energies' basis on other atoms.", "energies": "Single points on those structures, each with a search for lower electronic states, in x2c-TZVPPall (quadruple zeta from K on) with added diffuse functions, and with no counterpoise correction. Open shells are unrestricted, and so is a singlet where that lowers it. Each species has the spin that is lowest in ωB97M-V, which is the main method. ωB97M(2) is a double hybrid.", "CCSD(T)": "On restricted Hartree–Fock orbitals, in x2c-TZVPPall, plus MP2's change on going to x2c-QZVPPall with added diffuse functions. Hf to Hg instead have cc-pwCVTZ-PP and cc-pwCVQZ-PP, with core potentials. The valence is correlated, with any shells just under it, and the rest is frozen. It isn't extrapolated to a complete basis.", "thermal_terms": "An ideal gas at 1 bar, of rigid rotors with PBE0-D3(BJ)'s unscaled harmonic vibrations. The entropy of modes under about 100 cm⁻¹ is damped by Grimme's formula. Only one conformer counts, so entropies and free energies of floppy molecules are rough. All the methods share these terms, and the spin–orbit shift.", "charges_and_bond_orders": "Intrinsic charges and spin populations come from the DFT code's own form of intrinsic atomic orbitals, and bond orders are Wiberg–Mayer indices in similar orbitals.", "spin_orbit_coupling": "Only degenerate radicals' first-order lowering is counted, from their PBE0 orbitals, or for a free atom from the DFT code's built-in PBE atom."}, "check_against_measurements": "This reaction counts as unchecked, as the check had too few cases like it. On 16 measured enthalpies of reductive elimination (of H2, CH4, SiH4 or a halogen, mostly from groups 13 and 14), ωB97M-V is off by a mean of 11 kJ/mol (3.7%), and passes the marks that were set beforehand.", "check_of_the_search": "Of 139 random reactions that were searched again, with 2.5 times the effort and other random starts, 0 of 263 species and 2 of 32 saddles came out over 4 kJ/mol lower. The largest fall in a barrier was 41 kJ/mol (13%). The reaction enthalpies moved by a mean of 0.1 kJ/mol (0.04%). That leaves out 1 whose repeat hadn't ended.", "doubts": ["Some of these results are doubtful; see the notes after them."], "products_less_reactants": {"enthalpy_at_298_K_kJ_per_mol": {"ωB97M-V": 58.8, "PBE0-D3(BJ)": 63.2, "r²SCAN-D4": 79.9, "ωB97M(2)": 61.6, "CCSD(T)": 64.5}, "agreement": "The 5 values agree on its sign. They span 21 kJ/mol, or 36% of ωB97M-V's.", "its_parts_kJ_per_mol": {"ωB97M-V electronic energy": 54.8, "spin–orbit shift": 0.0, "PBE0-D3(BJ) zero-point energy": 2.3, "heating to 298 K": 1.8}, "PBE0-D3(BJ)_entropy_at_298_K_J_per_mol_K": 103, "ωB97M-V_Gibbs_energy_at_1_bar_kJ_per_mol": {"298 K": 28, "500 K": 7, "700 K": -14}, "D3(BJ)_dispersion's_part_of_PBE0's_value_kJ_per_mol": 4.9}, "barrier": {"path": "One step, in the reactant's spin, in which a hydrogen moves from the centre to the ligand, which leaves. No other mechanism was searched, and one may be faster.", "search": "It's the lowest found in 24 tries with the learned potential OrbMol-v2, refined in PBE0-D3(BJ). It was followed downhill to both sides in PBE0-D3(BJ) too.", "check_against_measurements": "This reaction counts as unchecked, as the check had too few cases like it. A check on 9 measured activation energies (of β-hydride elimination from alkyls of B, Al and Ga, and of the decay of SiH4, Si2H6 and GeH4) missed its marks, as only 5 gave a saddle in PBE0. With ωB97M-V added for such saddles, 9 of the same cases give one, and ωB97M-V is off by a mean of 10 kJ/mol (6.3%), and most on Si2H6, whose saddle lies under its products. Its changes between like molecules are 83% off, and too few are clear for a verdict.", "from_the_separate_reactants_to_the_saddle_without_tunnelling": {"enthalpy_at_298_K_kJ_per_mol": {"ωB97M-V": 265.6, "PBE0-D3(BJ)": 242.2, "r²SCAN-D4": 235.1, "ωB97M(2)": 269.2, "CCSD(T)": 246.1}, "agreement": "The 5 values agree on its sign. They span 34 kJ/mol, or 13% of ωB97M-V's.", "its_parts_kJ_per_mol": {"ωB97M-V electronic energy": 273.2, "spin–orbit shift": 0.0, "PBE0-D3(BJ) zero-point energy": -6.9, "heating to 298 K": -0.7}, "PBE0-D3(BJ)_entropy_at_298_K_J_per_mol_K": 3, "ωB97M-V_Gibbs_energy_at_1_bar_kJ_per_mol": {"298 K": 265, "500 K": 264, "700 K": 264}, "D3(BJ)_dispersion's_part_of_PBE0's_value_kJ_per_mol": -0.9}, "saddle_in_PBE0-D3(BJ)": {"imaginary_wavenumber_cm⁻¹": 894, "breaking": [{"bond": "Zn–H", "length_Å": 1.618, "order": 0.5}, {"bond": "Zn–S", "length_Å": 2.391, "order": 0.39}], "forming": [{"bond": "S–H", "length_Å": 2.102, "order": 0.41}], "moving_hydrogen's_intrinsic_charge_e": -0.22, "centre's_intrinsic_charge_e": 0.72, "atoms_Å": "Zn 0.000 0.000 0.000; H 0.634 1.480 -0.163; C -1.912 2.260 0.679; S -0.471 1.702 1.612; H -1.911 1.860 -0.343; H -2.816 1.922 1.181; H -1.918 3.347 0.629"}}, "rates": {"method": "Transition-state theory for this one path, with no tunnelling or recrossing. It's capped where the step or its reverse would outrun the collisions of hard spheres 5 Å across. It's the forward rate alone, in the high-pressure limit, so a small molecule at a reactor's pressure can be far slower, and a surface far faster. The rates aren't checked against measurements, and an error of 10 kJ/mol changes one 8-fold at 300 °C. The methods share their entropies, whose error can be tenfold too, and isn't in the spread.", "200 °C": {"log10_of_the_rate_per_s": {"ωB97M-V": -16.2, "PBE0-D3(BJ)": -13.6, "r²SCAN-D4": -12.8, "ωB97M(2)": -16.6, "CCSD(T)": -14.0}, "spread_across_methods_in_powers_of_ten": 3.8, "in_ωB97M-V": {"set_by": "the saddle", "ΔH_kJ_per_mol": 265, "log10_of_the_prefactor_of_exp(−ΔH/RT)_per_s": 13.1}}, "300 °C": {"log10_of_the_rate_per_s": {"ωB97M-V": -11.0, "PBE0-D3(BJ)": -8.8, "r²SCAN-D4": -8.2, "ωB97M(2)": -11.3, "CCSD(T)": -9.2}, "spread_across_methods_in_powers_of_ten": 3.1, "in_ωB97M-V": {"set_by": "the saddle", "ΔH_kJ_per_mol": 264, "log10_of_the_prefactor_of_exp(−ΔH/RT)_per_s": 13.1}}, "400 °C": {"log10_of_the_rate_per_s": {"ωB97M-V": -7.3, "PBE0-D3(BJ)": -5.5, "r²SCAN-D4": -5.0, "ωB97M(2)": -7.6, "CCSD(T)": -5.8}, "spread_across_methods_in_powers_of_ten": 2.6, "in_ωB97M-V": {"set_by": "the saddle", "ΔH_kJ_per_mol": 264, "log10_of_the_prefactor_of_exp(−ΔH/RT)_per_s": 13.1}}}, "species": [{"species": "ZnH(SMe)", "name": "hydrido(methanethiolato)zinc", "formula": "CH4SZn", "spin": "singlet", "starts_relaxed": {"by the learned potential": 32, "by DFT, until clearly higher": 3}, "in_PBE0-D3(BJ)": {"bonds_to_the_centre": [{"ligand": "H", "count": 1, "distances_Å": {"Zn–H": 1.516}, "bond_order": 0.59, "relaxed_force_constant_N_per_m": 229, "ligand's_intrinsic_charge_e": -0.47}, {"ligand": "SMe", "count": 1, "distances_Å": {"Zn–S": 2.151}, "bond_order": 0.5, "relaxed_force_constant_N_per_m": 213, "ligand's_intrinsic_charge_e": -0.63}], "angles_degrees": {"H–Zn–S": [179]}, "centre's_charge_e": {"intrinsic": 1.1, "Bader": 0.78}, "dipole_moment_D": 1.45, "highest_filled_level_eV": -6.7, "orbital_gap_eV": 5.73, "zero_point_energy_kJ_per_mol": 118.8, "entropy_at_298_K_J_per_mol_K": 312, "strongest_harmonic_infrared_bands_[cm⁻¹,km/mol]": [[403, 29], [459, 116], [1477, 12], [1978, 156], [3067, 28]], "atoms_Å": "Zn 0.000 0.000 0.000; H 0.401 0.743 1.259; C -2.347 -0.871 -1.830; S -0.532 -1.063 -1.793; H -2.693 -1.388 -2.724; H -2.818 -1.329 -0.963; H -2.640 0.175 -1.902"}}, {"species": "Zn", "name": "zinc atom", "formula": "Zn", "spin": "singlet", "spins_tried": ["singlet", "triplet"], "in_PBE0-D3(BJ)": {"dipole_moment_D": 0.0, "highest_filled_level_eV": -6.69, "orbital_gap_eV": 6.14, "zero_point_energy_kJ_per_mol": 0.0, "entropy_at_298_K_J_per_mol_K": 161, "atoms_Å": "Zn 0.000 0.000 0.000"}}, {"species": "MeSH", "name": "methanethiol", "formula": "CH4S", "smiles": "CS", "spin": "singlet"}], "notes_on_the_results": {"doubts": ["In ωB97M-V, the saddle is a mixture of spins (⟨S²⟩ is 0.30, against 0.00 for a pure singlet), and its energy isn't corrected for that."]}, "run_times": ["search over shapes, conformers and spins, with the learned potential OrbMol-v2, 2 runs (6 to 7 atoms): 16 to 34 s each on 4 vCPUs (AMD EPYC).", "PBE0-D3(BJ) relaxations and vibrations, in the DFT code, 3 runs (1 to 7 atoms): 7 to 139 s each on 4 vCPUs (AMD EPYC).", "single points in four functionals, with PBE0's charges and bond orders, in the DFT code, 4 runs (1 to 7 atoms): 11 to 93 s each on 4 vCPUs (AMD EPYC).", "CCSD(T) in a triple-zeta basis, and MP2 in a quadruple-zeta one, in the DFT code, 2 runs (7 atoms): 27 to 30 s each on 8 vCPUs (AMD EPYC).", "CCSD(T) in a triple-zeta basis, and MP2 in a quadruple-zeta one, in the DFT code, 2 runs (1 to 6 atoms): 3 to 13 s each on 4 vCPUs (AMD EPYC).", "search for the saddle point, with the learned potential OrbMol-v2 (7 atoms): 70 s on 4 vCPUs (AMD EPYC).", "PBE0-D3(BJ) saddle search and vibrations, in the DFT code (7 atoms): 308 s on 4 vCPUs (AMD EPYC)."]}